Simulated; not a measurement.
{"formula": "CaPdAgGe2", "space_group": "I-4m2", "property": "electric field gradients and quadrupole couplings", "method": {"name": "r²SCAN", "program": "our DFT code", "known_error": "In our tests on 74 crystals, 83 quadrupole couplings of various elements lay typically 10% from the measured ones, and within 25% four times in five, though small ones can be far off."}, "notes": ["The gradients are for atoms at rest. Vzz is the tensor's principal value of largest size. A coupling is the size of eQVzz/h, for the isotope's tabulated quadrupole moment Q (Stone, IAEA, INDC(NDS)-0833, 2021).", "The gradient at Pd is what is left of large parts that cancel. In our repeats of gradients over 0.3 × 10²¹ V/m² that passed our other checks, our DFT code's and VASP's sizes differed by over a quarter at 3 of 36 sites of Pd and 12 of 55 of Pt."], "caution": "Some of these results are doubtful; see the notes after them.", "structure": {"cell": {"a": 4.33, "c": 10.39}, "sites": [["Ca", "2a", 0, 0, 0], ["Pd", "2c", 0, 0.5, 0.25], ["Ag", "2d", 0, 0.5, 0.75], ["Ge", "4e", 0, 0, 0.3826]], "relaxed_in": "r²SCAN", "starting_structure": "a calculated one from the Alexandria database"}, "values": {"sites": {"Ca": {"Vzz_1e21_V_per_m2": 0.1, "asymmetry": 0.0, "Vzz_axis": "along c", "isotope": "43Ca", "quadrupole_coupling_size_MHz": 0.099, "highest_NQR_line_MHz": 0.021}, "Pd": {"Vzz_1e21_V_per_m2": 1.58, "asymmetry": 0.0, "isotope": "105Pd", "quadrupole_coupling_size_MHz": 25.3, "highest_NQR_line_MHz": 7.58}, "Ag": {"Vzz_1e21_V_per_m2": 2.22, "asymmetry": 0.0}, "Ge": {"Vzz_1e21_V_per_m2": 3.62, "asymmetry": 0.1, "isotope": "73Ge", "quadrupole_coupling_size_MHz": 17.1, "highest_NQR_line_MHz": 2.86}}}, "ground_state": {"method": "r²SCAN", "program": "our DFT code", "energy_above_hull_meV_per_atom": 44, "magnetic_order": "none"}, "notes_on_the_results": {"notes": ["At Ca, a coarser mesh of k-points changes the gradient by 5%.", "At Pd, Ag and Ge, a coarser mesh of k-points may change the gradient by up to a quarter, or by 0.04 × 10²¹ V/m² where it is small."]}, "run_times": {"this_property": ["Our DFT code, r²SCAN single point with electric field gradients, 2 runs (5 atoms): 24 s (1,944 k-points) and 45 s (4,000 k-points) on 4 vCPUs (AMD EPYC)."]}}